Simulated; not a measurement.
{"material": "amorphous SiO₂/largely crystalline HfO₂ with an oxide layer of 75% Pr and 25% Zr", "family": "dipole layers between amorphous silica and largely crystalline hafnia", "design": {"dopant": "Zr", "codopant": "Pr", "share": 75}, "added_cations_1e14_per_cm2": {"Pr": 5.44, "Zr": 1.81}, "method": "Learned potentials made this structure. NEP89 quenched the two films, and PET-MAD relaxed them, and then, with every mass set to 25 u, melted the middle of the stack at 5000 K, held it at 3200 K for 4.5 ps, cooled it to 1400 K in 9 ps and then to 100 K, and relaxed it. r²SCAN in our DFT code at 500 eV (PAW, Γ point, dipole correction) then relaxed it for up to 12 steps, towards 0.12 eV/Å. Atoms tagged 0 stayed where the potentials put them, and those tagged 2 moved as one body. The undoped stacks' and crystalline oxides' values were calculated beforehand in our DFT code, with the same PAW files. A threshold shift is the vacuum step of a blank, which is the same stack with a layer of HfO₂, less this stack's. The learned potential is poor for open 4f shells, so it melted La in place of Pr, and only the DFT relaxation tells the two apart. There Pr is trivalent, with its 4f electrons held in the core, so their levels are left out of the gap.", "check_against_measurements": "This method missed its check: for six elements, differences between mean shifts were 0.32 V off, where 0.25 was allowed and predicting no change gives 0.44. That supports a large change's direction, and not its size. The other quantities are unchecked. No measured shift was compared for Pr. No measured shift was compared for Zr.", "limits": "There is no silicon channel, gate metal or fixed charge, and the layer was put at the interface by hand. The potentials have no explicit long-range electrostatics. PET-MAD's energies favour large dipoles more than r²SCAN's do, so it probably exaggerates differences between layers. The slab's free faces can set its gap. The melt's height is fixed by an assumed volume for each oxide, which the added thickness mostly repeats.", "note": "This is one small glass. Its step scatters from glass to glass by 0.6 to 1.2 V, depending on the layer, so only the mean of many is a prediction. A state's shares are as our DFT code divides it among the atoms, and another division would give other shares.", "caution": "Some of these results are doubtful; see the notes after them.", "zero_of_the_shifts": "The blank only adds HfO₂ to HfO₂, which should shift nothing, yet its vacuum step lies 0.26 ± 0.05 V from that of the stack with no layer, for an unknown cause. So the zero of these shifts is unsure by about that much, and those from the blank were mostly more negative than the measured ones.", "threshold_shift_of_all_cells_V": {"mean": -0.411, "standard_error": 0.062, "cells": 128, "mean_from_the_stack_with_no_layer": -0.146}, "r2SCAN": {"vacuum_step_hafnia_less_silica_eV": -1.637, "slab_gap_eV": 3.82, "highest_filled_state_shares": {"Si": 0.0, "O": 0.95, "Hf": 0.02, "Pr": 0.03, "Zr": 0.01}, "lowest_empty_state_shares": {"Si": 0.0, "O": 0.39, "Hf": 0.61, "Pr": 0.0, "Zr": 0.0}, "threshold_shift_V": 0.157, "largest_force_left_eV_per_angstrom": 0.065, "dopants": {"Pr": {"effective_coordination_number": 5.58, "oxygen_bond_angstrom": 2.417, "share_of_its_oxygens_on_Si": 0.32, "share_of_its_oxygens_on_Hf": 0.56}, "Zr": {"effective_coordination_number": 5.34, "oxygen_bond_angstrom": 2.067, "share_of_its_oxygens_on_Si": 0.25, "share_of_its_oxygens_on_Hf": 0.58}}, "Si_O_Si_bridges": 45, "oxygens_on_one_Si": 6, "O_O_bonds": 0}, "structure_from_the_learned_potentials": {"cell_angstrom": [10.5, 10.5, 29.0], "elements": "Si O Si O O O O O O Si O O Si O O O Si O O O Si O O O Si O O O O O Si O Si Si Si Si Si Si O O O O O Si Si O O O Si O O Si O Si Si O O Si O Si O O O O Si O O O O O Si O O Hf O O O O O O O O Hf Hf O Hf O O Hf O O O O O O O O O Hf Hf Hf Hf Hf Hf Hf O Hf O O O O O Hf Hf Hf Hf O O O Hf O O O Hf O O O Hf O O O O O Hf Hf O O O O Hf O Hf O O O Pr Pr O O O Zr Pr O O O O Pr O O O Zr Pr O Pr O", "tags": "001010011000010001111111000001010000111000110110110101100110010001101110211221221112112121212112221212111221111211212211222211222212122112121221111111111111111111111", "positions_angstrom": [[4.132, 8.754, 5.752], [2.688, 8.373, 5.051], [9.765, 9.523, 12.031], [7.721, 10.191, 6.114], [8.458, 8.585, 11.898], [3.812, 10.216, 6.36], [1.936, 1.716, 5.871], [3.982, 3.08, 9.919], [5.728, 8.76, 10.485], [5.612, 3.394, 6.464], [0.353, 2.418, 7.961], [10.269, 0.332, 6.467], [8.254, 7.881, 8.288], [9.355, 2.824, 10.156], [8.756, 3.938, 7.723], [3.432, 5.638, 8.171], [9.342, 2.672, 8.554], [1.947, 1.749, 10.711], [1.773, 6.854, 12.535], [0.102, 2.32, 12.497], [4.446, 7.84, 10.942], [6.006, 4.616, 10.595], [5.312, 2.628, 12.591], [1.381, 6.483, 9.851], [0.407, 1.832, 6.422], [3.043, 1.366, 8.14], [9.001, 9.326, 8.271], [4.945, 4.82, 6.041], [0.233, 7.231, 5.372], [3.982, 9.024, 12.053], [9.237, 6.753, 5.811], [3.508, 7.824, 9.655], [8.638, 3.799, 6.096], [2.546, 6.866, 8.796], [3.883, 5.871, 6.616], [1.753, 7.31, 5.898], [0.816, 7.044, 11.28], [6.473, 1.868, 11.859], [4.21, 0.491, 10.301], [9.83, 2.774, 5.595], [2.514, 5.866, 5.72], [5.71, 3.415, 8.069], [9.475, 0.381, 11.192], [1.703, 1.858, 12.344], [7.04, 8.724, 5.895], [6.456, 2.125, 10.244], [0.516, 8.704, 11.308], [8.46, 1.379, 8.076], [5.554, 3.361, 9.674], [0.652, 8.284, 15.894], [4.424, 7.41, 6.641], [8.412, 7.108, 11.256], [5.634, 8.903, 5.09], [5.956, 5.477, 11.986], [9.359, 1.955, 11.53], [9.16, 6.843, 7.434], [8.917, 5.226, 5.383], [3.236, 1.659, 9.73], [7.993, 7.223, 9.707], [3.354, 1.25, 6.572], [6.888, 8.104, 7.416], [9.841, 6.369, 11.416], [7.098, 3.296, 5.799], [4.581, 2.198, 6.06], [8.854, 0.055, 7.226], [2.135, 0.524, 13.098], [7.982, 2.244, 12.375], [1.863, 7.658, 7.518], [7.344, 6.264, 12.073], [4.695, 6.48, 11.706], [5.065, 10.047, 11.26], [8.114, 7.74, 5.148], [9.261, 1.583, 23.895], [7.055, 1.365, 18.586], [5.309, 4.858, 19.726], [6.452, 1.58, 23.945], [9.262, 5.085, 23.893], [0.135, 5.09, 19.897], [1.522, 3.332, 22.134], [4.017, 8.581, 23.896], [3.401, 8.609, 20.138], [1.171, 1.491, 16.274], [9.77, 6.752, 16.463], [0.056, 10.33, 23.522], [3.427, 5.117, 15.094], [3.976, 3.34, 19.846], [4.012, 1.588, 23.891], [8.192, 8.53, 20.128], [7.889, 1.582, 22.422], [3.148, 0.07, 18.048], [4.053, 6.831, 21.936], [5.935, 8.731, 16.446], [9.268, 8.583, 23.896], [0.275, 8.581, 20.339], [2.868, 1.555, 20.282], [4.009, 5.085, 23.897], [6.451, 5.081, 23.946], [4.047, 3.338, 21.936], [6.952, 5.219, 18.621], [5.306, 6.832, 23.522], [7.242, 8.576, 17.944], [2.641, 5.083, 22.42], [9.472, 3.32, 19.762], [9.673, 6.971, 19.904], [4.178, 6.74, 19.774], [6.772, 3.332, 22.132], [0.059, 6.832, 23.518], [9.036, 5.178, 15.478], [8.178, 1.57, 20.315], [0.157, 1.547, 19.81], [8.453, 10.359, 18.219], [9.298, 3.331, 21.938], [1.501, 1.595, 18.213], [1.864, 8.583, 17.475], [7.889, 5.082, 22.422], [4.185, 10.476, 19.782], [9.301, 10.33, 21.938], [1.202, 5.082, 23.943], [5.882, 7.12, 18.736], [9.742, 10.188, 19.852], [1.202, 1.581, 23.949], [6.458, 8.583, 23.948], [6.775, 10.331, 22.13], [5.301, 3.332, 23.52], [0.962, 5.42, 16.472], [6.188, 0.274, 12.136], [6.777, 6.833, 22.135], [5.309, 10.33, 23.52], [1.525, 10.332, 22.134], [4.052, 10.329, 21.939], [8.571, 8.41, 16.378], [9.302, 6.833, 21.936], [3.088, 6.774, 18.046], [2.644, 8.583, 22.422], [2.638, 1.582, 22.423], [0.245, 3.344, 18.081], [2.84, 5.161, 20.239], [1.528, 6.834, 22.128], [8.151, 5.085, 20.327], [0.052, 3.331, 23.522], [5.906, 10.047, 18.826], [7.894, 8.582, 22.423], [1.209, 8.58, 23.945], [8.44, 6.625, 18.163], [9.156, 2.212, 15.285], [4.724, 0.222, 16.159], [9.654, 0.027, 15.88], [3.181, 8.758, 15.917], [0.48, 7.102, 18.24], [6.214, 5.015, 16.793], [4.093, 3.642, 13.966], [7.268, 3.431, 15.39], [4.713, 2.388, 15.297], [0.601, 10.1, 18.115], [6.764, 1.344, 16.641], [5.734, 4.94, 13.493], [4.658, 6.655, 16.072], [7.893, 3.332, 18.371], [2.801, 3.34, 18.229], [10.13, 9.739, 13.585], [1.488, 5.067, 18.348], [1.934, 8.825, 13.73], [5.289, 1.897, 19.433], [0.475, 3.543, 15.176], [2.319, 3.14, 13.136]]}, "structure_after_r2SCAN": {"cell_angstrom": [10.5, 10.5, 29.0], "elements": "Si O Si O O O O O O Si O O Si O O O Si O O O Si O O O Si O O O O O Si O Si Si Si Si Si Si O O O O O Si Si O O O Si O O Si O Si Si O O Si O Si O O O O Si O O O O O Si O O Hf O O O O O O O O Hf Hf O Hf O O Hf O O O O O O O O O Hf Hf Hf Hf Hf Hf Hf O Hf O O O O O Hf Hf Hf Hf O O O Hf O O O Hf O O O Hf O O O O O Hf Hf O O O O Hf O Hf O O O Pr Pr O O O Zr Pr O O O O Pr O O O Zr Pr O Pr O", "tags": "001010011000010001111111000001010000111000110110110101100110010001101110211221221112112121212112221212111221111211212211222211222212122112121221111111111111111111111", "positions_angstrom": [[4.132, 8.754, 5.752], [2.688, 8.373, 5.051], [9.826, 9.571, 11.88], [7.721, 10.191, 6.114], [8.512, 8.635, 11.855], [3.812, 10.216, 6.36], [1.936, 1.716, 5.871], [4.041, 3.063, 9.935], [5.744, 8.732, 10.391], [5.612, 3.394, 6.464], [0.353, 2.418, 7.961], [10.269, 0.332, 6.467], [8.254, 7.881, 8.288], [9.354, 2.885, 10.146], [8.756, 3.938, 7.723], [3.432, 5.638, 8.171], [9.342, 2.672, 8.554], [1.943, 1.796, 10.63], [1.858, 6.927, 12.413], [0.132, 2.298, 12.438], [4.491, 7.799, 10.91], [6.154, 4.586, 10.523], [5.287, 2.573, 12.463], [1.355, 6.435, 9.792], [0.407, 1.832, 6.422], [3.043, 1.366, 8.14], [9.001, 9.326, 8.271], [4.945, 4.82, 6.041], [0.233, 7.231, 5.372], [4.096, 8.971, 12.056], [9.237, 6.753, 5.811], [3.475, 7.821, 9.686], [8.638, 3.799, 6.096], [2.546, 6.866, 8.796], [3.883, 5.871, 6.616], [1.753, 7.31, 5.898], [0.848, 7.068, 11.205], [6.49, 1.83, 11.793], [4.203, 0.456, 10.29], [9.83, 2.774, 5.595], [2.514, 5.866, 5.72], [5.71, 3.415, 8.069], [9.476, 0.418, 11.046], [1.756, 1.925, 12.259], [7.04, 8.724, 5.895], [6.503, 2.067, 10.177], [0.532, 8.723, 11.129], [8.46, 1.379, 8.076], [5.609, 3.328, 9.659], [0.842, 8.458, 15.595], [4.424, 7.41, 6.641], [8.47, 7.146, 11.248], [5.634, 8.903, 5.09], [6.067, 5.456, 11.894], [9.373, 1.968, 11.482], [9.16, 6.843, 7.434], [8.917, 5.226, 5.383], [3.266, 1.661, 9.716], [8.031, 7.214, 9.705], [3.354, 1.25, 6.572], [6.888, 8.104, 7.416], [9.885, 6.394, 11.447], [7.098, 3.296, 5.799], [4.581, 2.198, 6.06], [8.854, 0.055, 7.226], [2.323, 0.632, 12.984], [7.988, 2.238, 12.334], [1.863, 7.658, 7.518], [7.384, 6.332, 12.063], [4.768, 6.408, 11.612], [5.111, 10.013, 11.197], [8.114, 7.74, 5.148], [9.513, 1.759, 23.514], [7.254, 1.537, 18.207], [5.518, 5.029, 19.356], [6.704, 1.756, 23.564], [9.514, 5.261, 23.511], [0.35, 5.261, 19.518], [1.774, 3.508, 21.752], [4.269, 8.757, 23.515], [3.61, 8.779, 19.758], [1.363, 1.667, 15.924], [9.932, 6.91, 16.096], [0.308, 10.506, 23.14], [3.545, 5.313, 14.781], [4.189, 3.512, 19.465], [4.264, 1.764, 23.51], [8.415, 8.707, 19.756], [8.142, 1.758, 22.041], [3.345, 0.235, 17.684], [4.305, 7.007, 21.555], [6.145, 8.854, 16.072], [9.52, 8.759, 23.514], [0.492, 8.764, 19.958], [3.088, 1.731, 19.908], [4.261, 5.261, 23.515], [6.703, 5.257, 23.565], [4.299, 3.514, 21.555], [7.159, 5.391, 18.261], [5.558, 7.008, 23.14], [7.444, 8.743, 17.562], [2.893, 5.259, 22.039], [9.683, 3.495, 19.367], [9.896, 7.147, 19.527], [4.392, 6.903, 19.406], [7.024, 3.508, 21.751], [0.311, 7.008, 23.136], [9.176, 5.358, 15.127], [8.398, 1.742, 19.933], [0.374, 1.734, 19.439], [8.652, 10.536, 17.849], [9.55, 3.507, 21.557], [1.713, 1.784, 17.84], [2.053, 8.741, 17.159], [8.141, 5.258, 22.04], [4.396, 10.656, 19.404], [9.553, 10.506, 21.556], [1.455, 5.258, 23.562], [6.088, 7.291, 18.373], [9.956, 10.371, 19.473], [1.454, 1.757, 23.568], [6.71, 8.759, 23.566], [7.028, 10.507, 21.748], [5.554, 3.508, 23.138], [1.111, 5.603, 16.124], [6.241, 0.232, 12.075], [7.029, 7.009, 21.754], [5.561, 10.506, 23.139], [1.777, 10.508, 21.752], [4.304, 10.505, 21.558], [8.77, 8.584, 16.03], [9.554, 7.009, 21.554], [3.303, 6.922, 17.681], [2.896, 8.759, 22.041], [2.89, 1.758, 22.041], [0.441, 3.518, 17.695], [3.056, 5.331, 19.868], [1.78, 7.01, 21.746], [8.375, 5.252, 19.952], [0.304, 3.507, 23.141], [6.093, 10.215, 18.425], [8.146, 8.758, 22.042], [1.461, 8.756, 23.564], [8.646, 6.79, 17.797], [9.28, 2.362, 15.033], [4.893, 0.327, 15.843], [9.855, 0.218, 15.61], [3.376, 8.889, 15.592], [0.699, 7.275, 17.891], [6.385, 5.193, 16.464], [4.135, 3.73, 13.825], [7.369, 3.552, 15.09], [4.777, 2.568, 15.196], [0.799, 10.283, 17.756], [6.934, 1.462, 16.279], [5.911, 4.844, 13.371], [4.854, 6.828, 15.786], [8.083, 3.498, 17.985], [3.006, 3.519, 17.86], [10.278, 9.856, 13.39], [1.689, 5.237, 17.966], [2.039, 8.926, 13.56], [5.498, 2.06, 19.072], [0.557, 3.711, 14.862], [2.31, 3.259, 13.011]]}, "notes_on_the_results": {"known_limit": "Where our DFT code holds a lanthanide's 4f shell in the core, it uses pslibrary's PAW files with an added f projector. That projector was set by agreement with VASP, so a repeat in VASP isn't wholly independent. "}, "run_times": ["melt and quench of 2 cells with the learned potential PET-MAD, 64 runs (165 atoms): 2,134 to 5,197 s each on 4 vCPUs (AMD EPYC, Intel Xeon).", "r²SCAN relaxation in our DFT code, 128 runs (165 atoms): 143 to 984 s each on 16 vCPUs (AMD EPYC, Intel Xeon).", "HSE06 single point in our DFT code, 4 runs (165 atoms): 661 to 1,002 s each on 16 vCPUs (AMD EPYC, Intel Xeon)."]}